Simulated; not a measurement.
{"formula": "LiNpTiS4", "space_group": "Imma", "property": "orbital make-up of the electronic states", "method": {"name": "r²SCAN, with Löwdin's projections of the states", "program": "our DFT code", "known_error": "In our tests on 61 crystals, our DFT code and VASP agreed within 0.05 eV on a centre and 1 point on a share nine times in ten, but another choice of orbitals often changes a share by 10 to 60% of itself, and typically moves a centre by 0.1 eV, or by 0.3 for an early metal's d and 0.7 for a metal's p."}, "notes": ["Our DFT code projects the states on free atoms' orbitals, made orthogonal by Löwdin's method, and our own script averages over energy, so counts and shares are approximate.", "A shell's centre is the mean energy of the middle 80% of its filled states, over all its element's atoms, and its marks are the means around their 10% and 90% points. Its count includes its share of the bonds, so a formally empty shell has one too.", "Energies are from the Fermi level, and states are counted down to −12 eV, or −17 for Np 6d, Ti 3d and S 3p. A shell may have gaps between its marks, so its centre is a mean and needn't be a level. Weight in a distant band can pull a mark far out, and the centre too.", "In reality the 5f states of Np are much changed by spin–orbit coupling and by correlation, which are left out, so their figures are only a rough guide.", "Densities of states are of both spins, and are converged to about 5%, except beside narrow peaks and in dips. Those at the Fermi level are averaged over about 0.1 eV, so beside a steep edge they take in its tail.", "The rest of the states lies in shells that aren't named, such as most elements' outer s, or in no orbital, as between the atoms. Most metals' empty p shells aren't projected on, so their neighbours' counts and shares take in part of that weight.", "The d shell of Np is wide enough to take in part of the neighbours' states, so its weight in the filled states and at the Fermi level can be too high.", "The remaining notes are on the crystal's structure and ground state.", "A partly filled 5f shell has several states in r²SCAN, and a calculation can end in one that is up to 0.1 eV per atom above the lowest, with another gap and another ranking of the magnetic orders.", "The ground state's moments on neptunium are the spins alone, without the orbital moments that spin–orbit coupling brings. The real moments on neptunium, and their order, may be quite different, or they may vanish.", "r²SCAN puts the filled 5f levels of neptunium too high and the empty ones too low, which can close a gap, and then makes its magnetic order unreliable.", "Without a U, r²SCAN can turn an insulating sulfide or selenide with moments into a metal, as r²SCAN did GaV₄S₈ in our tests, though most such metals had no gap in HSE06 either.", "r²SCAN can give a metal moments that are too large, or that the real one lacks, and can choose the wrong order."], "values": {"filled_shells": {"Np 6d": {"electrons_per_atom": 2.1, "centre_eV": null, "lower_mark_eV": null, "upper_mark_eV": -2.3}, "Np 5f": {"electrons_per_atom": 4.1, "centre_eV": -0.78, "lower_mark_eV": -2.5, "upper_mark_eV": -0.3}, "Ti 3d": {"electrons_per_atom": 2.6, "centre_eV": -3.37, "lower_mark_eV": null, "upper_mark_eV": -0.7}, "S 3p": {"electrons_per_atom": 4.7, "centre_eV": -3.32, "lower_mark_eV": -4.7, "upper_mark_eV": -2.0}}, "states_at_the_fermi_level_per_eV_per_atom": 0.26, "mean_states_per_eV_per_atom_in_ranges_from_the_fermi_level": {"−1.5 to 0 eV": 0.38, "−0.3 to 0 eV": 0.34, "0 to 0.3 eV": 0.25, "0 to 1.5 eV": 0.69}, "shares_at_the_fermi_level_percent": {"Np 5f": 48, "Ti 3d": 33, "S 3p": 13, "Np 6d": 3, "the rest": 2}, "states_at_the_fermi_level_per_eV_per_atom_of_its_element": {"Np 6d": 0.056, "Np 5f": 0.86, "Ti 3d": 0.6, "S 3p": 0.06}}, "structure": {"cell": {"a": 7.211, "b": 8.009, "c": 10.732}, "sites": [["Li", "4e", 0, 0.25, 0.6328], ["Np", "4a", 0, 0, 0], ["Ti", "4c", 0.25, 0.25, 0.25], ["S", "8h", 0, 0.0358, 0.2537], ["S", "8i", 0.2538, 0.25, 0.0207]], "relaxed_in": "r²SCAN", "starting_structure": "a calculated one from the Alexandria database"}, "ground_state": {"method": "r²SCAN", "program": "our DFT code", "energy_above_hull_meV_per_atom": 52, "magnetic_order": "ferromagnetic"}, "notes_on_the_results": {"notes": ["Part of Np 6d lies far down, among the s bands, which pull its lower mark down to −13.1 eV, and can pull its centre too, which comes out at −5.28 eV, so neither is given as a value.", "Part of Ti 3d lies far down, among the s bands, which pull its lower mark down to −7.4 eV, so that isn't given as a value.", "Within 1.5 eV of the Fermi level the density of states, per eV and atom and averaged over about 0.1 eV, is highest (1.30) at −0.70 eV. It stays above half of that from −0.78 to −0.43 eV. Unaveraged, it is under 0.002, as in a gap or a very light band, from about −1.43 to −0.88 eV.", "The remaining notes are on the crystal's structure and ground state.", "Spin–orbit coupling takes the ground state's density of states at the Fermi level from 0.26 to 0.34 per eV per atom."]}, "run_times": {"this_property": ["Our DFT code, r²SCAN single point with density of states (14 atoms, 6×6×6 k-mesh, 11×11×11 k-mesh for the density of states, spin-polarised): 2.1 min on 16 vCPUs (Intel Xeon)."]}}